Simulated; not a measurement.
{"material": "amorphous Pb₅₀Bi₂₀Ba₁₀Te₂₀ oxide", "nominal_atomic_percent": {"Ba": 4.35, "Bi": 8.7, "O": 56.52, "Pb": 21.74, "Te": 8.7}, "how_its_cells_were_made": "The learned potential PET-MAD-S 1.6 cooled 6 melts of about 100 atoms (starting temperature 3900 to 4400 K) at 86 to 96 K/ps, with its pressure corrected to DFT's, to 45% of their starting temperature, and then to 300 K in a few ps. VASP, in r²SCAN+rVV10 without spin, then relaxed each glass's atoms and volume at 0 K. Springs kept the hot anions from pairing. So fast a quench leaves more disorder than a real glass has, and the composition may really crystallise or unmix.", "cell": "Number 6 of 6. One cell's values scatter about the glass's.", "atoms_in_the_cell": {"Ba": 5, "Bi": 8, "O": 57, "Pb": 22, "Te": 9}, "structure": {"method": "A learned potential's quench, last relaxed in r²SCAN+rVV10 by our DFT code.", "cubic_cell_side_angstrom": 12.534, "positions_angstrom": {"Ba": [[3.99, 5.62, 3.69], [5.22, 4.46, 8.63], [8.26, 2.79, 11.01], [4.35, 10.16, 4.08], [8.03, 12.37, 2.87]], "Bi": [[5.38, 2.22, 2.19], [10.3, 6.45, 6.76], [7.44, 11.45, 11.87], [10.99, 2.38, 4.94], [11.71, 12.35, 8.36], [8.64, 1.45, 7.44], [5.85, 0.53, 9.06], [1.03, 12.51, 5.42]], "O": [[9.25, 10.49, 11.3], [6.91, 9.1, 3.66], [6.49, 5.6, 3.93], [3.3, 0.58, 4.46], [1.32, 8.98, 0.1], [2.1, 0.03, 7.26], [8.51, 7.46, 1.93], [7.32, 2.88, 2.59], [9.16, 5.06, 3.39], [6.96, 2.38, 8.53], [2.36, 10.1, 6.08], [12.08, 4.14, 1.05], [6.0, 0.14, 4.44], [3.78, 9.92, 11.22], [12.23, 6.33, 7.39], [9.29, 4.33, 0.48], [2.48, 7.99, 3.72], [8.65, 0.37, 0.3], [10.36, 8.4, 7.49], [2.38, 6.59, 1.32], [12.35, 2.2, 3.38], [8.58, 10.12, 1.53], [4.24, 2.43, 10.17], [3.04, 7.37, 10.93], [7.08, 12.51, 7.39], [2.0, 10.28, 2.37], [4.6, 11.44, 6.79], [4.91, 7.82, 5.33], [3.94, 4.8, 11.34], [9.53, 5.7, 8.94], [12.32, 1.52, 6.33], [12.05, 10.78, 3.88], [11.45, 10.44, 9.3], [11.26, 3.83, 10.82], [3.46, 5.09, 6.13], [6.94, 6.64, 8.09], [7.16, 5.18, 10.48], [0.17, 8.15, 2.35], [7.47, 0.38, 10.34], [0.96, 3.42, 8.9], [11.32, 11.16, 0.79], [9.74, 12.02, 7.65], [10.48, 7.46, 4.53], [10.01, 0.57, 4.52], [4.34, 3.93, 1.6], [2.6, 5.53, 8.53], [9.98, 1.8, 9.07], [12.15, 11.25, 6.57], [0.52, 7.64, 10.23], [5.08, 2.8, 4.35], [11.87, 5.18, 3.96], [3.18, 2.84, 7.55], [5.85, 2.61, 12.36], [6.17, 10.67, 9.25], [5.99, 10.75, 1.7], [3.84, 8.79, 1.41], [4.04, 8.99, 8.09]], "Pb": [[5.26, 8.81, 9.96], [0.35, 11.87, 2.15], [9.33, 10.0, 8.95], [10.61, 12.47, 11.71], [4.35, 6.66, 0.17], [10.42, 9.2, 0.46], [11.24, 3.69, 8.61], [7.04, 7.37, 5.24], [7.47, 3.8, 4.62], [3.1, 7.54, 6.51], [7.53, 5.34, 1.57], [10.89, 5.56, 12.15], [0.24, 8.74, 4.57], [1.54, 5.49, 10.5], [0.89, 4.08, 2.81], [0.04, 2.51, 12.04], [10.28, 10.99, 5.32], [2.24, 1.6, 9.18], [6.57, 10.37, 7.11], [10.24, 2.6, 1.65], [3.95, 10.96, 0.68], [0.05, 8.55, 8.08]], "Te": [[1.91, 8.92, 10.84], [2.01, 4.3, 7.17], [8.01, 6.59, 9.62], [3.05, 10.79, 7.68], [7.14, 8.92, 1.81], [10.58, 6.28, 3.08], [4.78, 1.18, 5.41], [4.04, 3.03, 11.99], [2.01, 8.38, 1.92]]}}, "density": {"method": "The volume that VASP's r²SCAN+rVV10 gave after the learned potential's quench.", "known_error": "It was 4% from the measured density (root mean square) in 45 oxide glasses and dense films.", "g_per_cm3": 7.57}, "thermal_conductivity": {"method": "Calculated by the harmonic theory of Allen and Feldman, in r²SCAN+rVV10 without spin, by our plane-wave PAW DFT code. That relaxed the cell's atoms again at its volume, to 0.003 eV/Å, and found its force constants by perturbation theory, at 500 eV and Γ. They were interpolated to 4×4×4 wavevectors, with the long-ranged forces of the Born charges. A mode's diffusivity sums its couplings to the others by the heat flux, and we gave that sum's delta function a Gaussian's standard deviation of 0.63 meV, which is four spacings of the lower half of the modes. The modes have Bose–Einstein statistics, and the structure is frozen at every temperature. Anharmonicity, the long free paths of sound waves, any electrons' heat and a film's interfaces are left out.", "known_error": "It usually reads low, and it failed its check on films. For about 55 bulk oxide glasses at room temperature, it gave a median 0.8 of the measured value, and 0.65 to 1.1 for eight in ten. About a quarter of those were measured as diffusivities, which we multiplied by our own heat capacities. For 19 oxide and nitride films the median was 0.8 too, but that range was 0.5 to 1.6, and it predicted the changes between one laboratory's films no better than assuming none. In–Zn and In–Ga–Zn oxides read 0.45 to 0.75, and no oxide of Hf or Zr could be checked. Other temperatures are nearly unchecked, and the cold values can be much lower still, as Si₃N₄'s was at 100 K.", "at_300_k_w_per_m_k": 0.322, "along_x_y_and_z_at_300_k_w_per_m_k": [0.313, 0.307, 0.346], "by_temperature_w_per_m_k": {"100 K": 0.208, "150 K": 0.254, "200 K": 0.285, "250 K": 0.307, "300 K": 0.322, "400 K": 0.339, "500 K": 0.348, "600 K": 0.354}}, "dielectric_response": {"method": "Perturbation theory in r²SCAN+rVV10 by our DFT code, on a shifted 2×2×2 mesh, with the ions' part from the harmonic modes at Γ. One soft mode can dominate that part in a cell.", "known_error": "These weren't themselves checked against measurements. In 356 oxide cells both constants were a median 2% above those of a method in VASP, whose static constant erred by about 25% against measured oxides. That one was 1.6 to 1.8 times too high for five of nine films with much La or Zr, and only 0.4 to 0.6 of the four highest measured constants, those of Nb₂O₅, SrTa₂O₆, LaLuO₃ and a bismuth borate.", "electronic_dielectric_constant": 5.2, "static_dielectric_constant": 18.7, "mean_born_charges_e": {"Ba": 2.89, "Bi": 3.5, "O": -2.39, "Pb": 2.72, "Te": 3.78}}, "run_times": ["r²SCAN+rVV10 relaxation, perturbation theory with a field and Allen–Feldman sums in our DFT code (101 atoms): 1,068 s on 16 vCPUs (AMD EPYC)."]}